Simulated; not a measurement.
{"formula": "YNi2B2C", "space_group": "I4/mmm", "property": "a first look at the mean thermal expansion and, from orthorhombic up, each axis's", "method": {"name": "quasi-harmonic phonons in a learned potential, starting from the crystal as relaxed in r²SCAN", "program": "the learned potential PET-OMat", "settings": {"potential": "PET-OMat"}, "run_in": "PET-OMat", "by_quantity": ["bulk modulus: PET-OMat, Reuss's bound at 300 K, on a structure that the potential relaxed and DFT didn't", "Grüneisen parameter: PET-OMat, quasi-harmonic to first order, on a structure that the potential relaxed and DFT didn't, at 300 K", "heat capacity: PET-OMat, quasi-harmonic to first order, at constant pressure, on a structure that the potential relaxed and DFT didn't, at 300 K", "linear thermal expansion: PET-OMat, quasi-harmonic to first order, on a structure that the potential relaxed and DFT didn't, at 300 K; a mean over directions", "mean linear thermal expansion: PET-OMat, quasi-harmonic to first order, on a structure that the potential relaxed and DFT didn't; a mean over directions"], "in_general": "The potential, not DFT, relaxes the crystal, whose phonons are calculated with it pulled and pushed. Grüneisen's relation gives the expansion, at the volume of 0 K. A potential's phonons can change erratically with strain. Which axis expands most is often wrong. The potential gives the forces and stresses. Our own scripts relax the crystal and take its compliance and force constants by finite differences, phonopy interpolates those, and the scripts sum over the modes.", "caveats": ["This first-order formula was chosen here over the full quasi-harmonic one because it matched measured expansions better, and this crystal may have been among those compared."]}, "caution": "Some of these results are doubtful; see the notes after them.", "values": {"mean_linear_thermal_expansion_at_300_K_by_a_learned_potential_in_10⁻⁶/K": 10.0, "mean_linear_thermal_expansion_from_300_to_1000_K_by_a_learned_potential_in_10⁻⁶/K": 11.5, "mean_Grüneisen_parameter_at_300_K_by_a_learned_potential": 1.71, "thermal_pressure_coefficient_at_300_K_by_a_learned_potential_in_MPa/K": 4.98, "Reuss_bulk_modulus_at_300_K_by_a_learned_potential_in_GPa": "159.6 (and 175.6 at 0 K without vibrations)", "heat_capacity_at_constant_pressure_at_300_K_by_a_learned_potential_in_J/(K·mol_of_atoms)": 19.4, "thermal_expansion_along_a_at_300_K_by_a_learned_potential_in_10⁻⁶/K": 14.3, "thermal_expansion_along_b_at_300_K_by_a_learned_potential_in_10⁻⁶/K": 14.3, "thermal_expansion_along_c_at_300_K_by_a_learned_potential_in_10⁻⁶/K": 1.3}, "structure": {"cell": {"a": 3.519, "c": 10.404}, "sites": [["Y", "2a", 0, 0, 0], ["Ni", "4d", 0, 0.5, 0.25], ["B", "4e", 0, 0, 0.3565], ["C", "2b", 0, 0, 0.5]], "relaxed_in": "r²SCAN", "starting_structure": "a calculated one from the Materials Project"}, "notes_on_the_results": {"notes": ["Thermal expansion, quasi-harmonic to first order, in the learned potential PET-OMat, which learned PBE. The potential itself relaxed the crystal, to 10.86 Å³ per atom, and every value here is for that structure, which DFT didn't relax. The phonons are on a dense mesh, with the crystal pulled and pushed a little. The axes are those of its cell in I4/mmm, with a = 3.53 and c = 10.44 Å. The values along them are very unsure: the length of our pulls alone can part two equivalent directions by 10 × 10⁻⁶/K, as it did when hcp Zr was treated as orthorhombic. It leaves out electrons, spins, defects, melting and other changes of phase, and any anharmonicity beyond the modes' shift with strain.", "At 300 K the mean linear coefficient is 10.0 × 10⁻⁶/K: 14.3 across c and 1.3 along c. The mean coefficient is 4.6 at 100 K, 8.3 at 200 K, 10.8 at 400 K, 11.3 at 500 K, 11.8 at 700 K and 12.1 at 1000 K, and averages 11.5 from 300 to 1000 K. The modes and the stiffness are kept as at 0 K, so a real crystal's coefficient usually rises further when hot.", "At 300 K the coefficient is the mean Grüneisen parameter, 1.71, times the heat capacity, 2.90 J/(K cm³), over three times the bulk modulus, 165.7 GPa by Reuss's bound, all at the volume that zero-point motion gives at 0 K. The first two multiply to the thermal pressure coefficient, by which the pressure rises at fixed volume: 4.98 MPa/K.", "The lowest third of the modes, at 143 cm⁻¹ on average and with 47% of their kinetic energy on Ni, have a Grüneisen parameter of 1.77, and add 4.3 × 10⁻⁶/K to the mean coefficient. For the middle third (314 cm⁻¹, 51% on Ni) those are 1.83 and 3.8, and for the highest (654 cm⁻¹, 62% on B) 1.41 and 1.9.", "If the cell were held, the thermal pressure would grow by 5.51 across c and 3.89 along c, in MPa/K. The compliances that turn that into strain, at the volume of 0 K, are S₁₁ + S₁₂ = 4.00, S₁₃ = −1.98 and S₃₃ = 5.93 per TPa.", "Zero-point motion changes the static crystal's volume by +0.85%, and warming to 300 K by a further +0.53%. That takes the bulk modulus from the static crystal's 175.6 GPa to 159.6. The heat capacity at 300 K is 19.2 J/(K·mol of atoms) at constant volume, and 19.4 at constant pressure."], "on_the_method": {"caveats": ["The phonons are on a dense mesh, with the crystal pulled and pushed a little. The axes are those of its cell in I4/mmm, with a = 3.53 and c = 10.44 Å. The values along them are very unsure: the length of our pulls alone can part two equivalent directions by 10 × 10⁻⁶/K, as it did when hcp Zr was treated as orthorhombic. It leaves out electrons, spins, defects, melting and other changes of phase, and any anharmonicity beyond the modes' shift with strain."]}}, "run_times": {"this_calculation": ["The learned potential PET-OMat, relaxation (6 atoms): 6 s on 4 vCPUs (AMD EPYC).", "The learned potential PET-OMat, relaxation, and quasi-harmonic phonons in supercells (6-atom unit cell): 56 s on 4 vCPUs (AMD EPYC).", "Together these used 4.1 vCPU-minutes."]}}